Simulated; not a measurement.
{"material": "amorphous SiO₂/largely crystalline HfO₂ with an oxide layer of 75% Sc and 25% Mg", "family": "dipole layers between amorphous silica and largely crystalline hafnia", "design": {"dopant": "Mg", "codopant": "Sc", "share": 75}, "added_cations_1e14_per_cm2": {"Mg": 1.81, "Sc": 5.44}, "method": "Learned potentials made this structure. NEP89 quenched the two films, and PET-MAD relaxed them, and then, with every mass set to 25 u, melted the middle of the stack at 5000 K, held it at 3200 K for 4.5 ps, cooled it to 1400 K in 9 ps and then to 100 K, and relaxed it. r²SCAN at 500 eV (PAW, Γ point, dipole correction) then relaxed it for up to 12 steps, towards 0.12 eV/Å. Atoms tagged 0 stayed where the potentials put them, and those tagged 2 moved as one body. The undoped stacks' and crystalline oxides' values were calculated beforehand in the DFT code, with the same PAW files. A threshold shift is the vacuum step of a blank, which is the same stack with a layer of HfO₂, less this stack's.", "check_against_measurements": "This method missed its check: for six elements, differences between mean shifts were 0.32 V off, where 0.25 was allowed and predicting no change gives 0.44. That supports a large change's direction, and not its size. The other quantities are unchecked. Measured with Sc alone, in other stacks: −0.05 V for a whole film of its oxide, with fixed charge taken out (Adachi et al., ECS Transactions 11(4), 157, 2007).", "limits": "There is no silicon channel, gate metal or fixed charge, and the layer was put at the interface by hand. The potentials have no explicit long-range electrostatics. PET-MAD's energies favour large dipoles more than r²SCAN's do, so it probably exaggerates differences between layers. The slab's free faces can set its gap. The melt's height is fixed by an assumed volume for each oxide, which the added thickness mostly repeats.", "note": "This is one small glass. Its step scatters from glass to glass by 0.6 to 1.2 V, depending on the layer, so only the mean of many is a prediction. A state's shares are as the DFT code divides it among the atoms, and another division would give other shares.", "zero_of_the_shifts": "The blank only adds HfO₂ to HfO₂, which should shift nothing, yet its vacuum step lies 0.26 ± 0.05 V from that of the stack with no layer, for an unknown cause. So the zero of these shifts is unsure by about that much, and those from the blank were mostly more negative than the measured ones. This layer's mean shift is negative from the blank and positive from the stack with no layer, so the calculation doesn't show which way it moves a threshold.", "threshold_shift_of_all_cells_V": {"mean": -0.183, "standard_error": 0.07, "cells": 128, "mean_from_the_stack_with_no_layer": 0.082}, "r2SCAN": {"vacuum_step_hafnia_less_silica_eV": -1.775, "slab_gap_eV": 4.25, "highest_filled_state_shares": {"O": 0.95, "Si": 0.01, "Hf": 0.01, "Sc": 0.02, "Mg": 0.01}, "lowest_empty_state_shares": {"O": 0.4, "Si": 0.0, "Hf": 0.6, "Sc": 0.0, "Mg": 0.0}, "threshold_shift_V": 0.255, "largest_force_left_eV_per_angstrom": 0.366, "dopants": {"Mg": {"effective_coordination_number": 4.58, "oxygen_bond_angstrom": 2.012, "share_of_its_oxygens_on_Si": 0.3, "share_of_its_oxygens_on_Hf": 0.8}, "Sc": {"effective_coordination_number": 4.54, "oxygen_bond_angstrom": 2.062, "share_of_its_oxygens_on_Si": 0.55, "share_of_its_oxygens_on_Hf": 0.45}}, "Si_O_Si_bridges": 42, "oxygens_on_one_Si": 12, "O_O_bonds": 0}, "structure_from_the_learned_potentials": {"cell_angstrom": [10.5, 10.5, 29.0], "elements": "O Si O Si O O O Si O O Si Si O O Si Si O Si O Si O O O O O O Si O O Si Si O Si O O O O O O O O O Si O Si Si Si Si O O O O O O O O Si Si O O O O Si Si O O Si O O O O Si O O Hf O Hf O O O O O O O Hf Hf O Hf O O O O O O O O O O O Hf O Hf O O O Hf Hf O Hf O Hf O O O O Hf O O O O O Hf Hf Hf O Hf O Hf O O O O O Hf Hf O Hf Hf Hf O Hf O Hf O O O O Sc O O Mg Sc O Mg Sc O O O Sc Sc Sc O O", "tags": "1001101011100111000101100011100111001000000110010111100010001011001111101211211111111112221221112222222121112221222121212221111122212112222111221111111111111111111", "positions_angstrom": [[6.41, 1.676, 12.646], [8.084, 5.656, 6.894], [2.458, 1.23, 8.09], [8.735, 9.579, 15.147], [4.045, 6.137, 10.259], [4.621, 7.228, 5.799], [2.49, 3.076, 10.16], [8.967, 0.831, 7.478], [4.285, 7.291, 12.623], [5.959, 8.284, 10.88], [1.748, 2.173, 11.29], [7.81, 8.662, 7.096], [7.625, 8.585, 8.729], [8.634, 6.391, 11.269], [3.948, 5.827, 11.87], [6.688, 9.303, 9.862], [8.011, 5.58, 8.522], [2.859, 3.557, 6.061], [8.404, 7.239, 6.567], [8.734, 5.87, 12.862], [5.014, 1.647, 7.537], [10.081, 6.416, 13.66], [0.521, 2.998, 11.899], [6.356, 9.006, 6.464], [0.539, 3.223, 8.259], [4.599, 8.04, 8.262], [7.138, 1.443, 11.242], [9.436, 4.224, 10.202], [5.022, 4.716, 12.321], [5.016, 5.669, 6.213], [3.93, 6.607, 8.689], [4.055, 9.819, 11.959], [1.228, 7.391, 9.552], [2.561, 5.525, 12.664], [9.648, 1.973, 6.53], [4.716, 5.544, 7.791], [1.31, 0.916, 10.386], [10.43, 6.488, 9.246], [6.643, 5.344, 6.129], [5.637, 10.237, 9.052], [2.336, 6.854, 8.446], [2.965, 3.714, 7.673], [6.07, 1.26, 8.684], [8.626, 2.049, 11.3], [5.127, 8.617, 12.234], [10.417, 3.417, 6.74], [4.815, 8.59, 6.733], [0.011, 10.175, 12.99], [9.85, 0.458, 8.773], [10.087, 9.966, 11.419], [7.415, 10.378, 10.846], [2.682, 1.569, 12.463], [1.502, 7.309, 11.127], [3.967, 4.629, 5.466], [7.546, 1.38, 8.037], [0.984, 8.976, 9.338], [3.009, 0.049, 12.966], [3.644, 0.997, 6.948], [3.87, 9.921, 6.518], [9.304, 4.615, 6.509], [7.381, 6.069, 13.769], [1.226, 3.705, 5.758], [9.085, 5.741, 9.791], [9.492, 3.366, 11.561], [8.76, 9.914, 6.691], [3.258, 1.998, 5.701], [0.251, 10.285, 9.949], [6.016, 8.987, 13.544], [6.183, 2.091, 10.07], [7.592, 0.194, 15.089], [10.452, 1.008, 13.837], [2.073, 2.758, 8.625], [3.452, 4.888, 17.574], [3.316, 9.028, 21.712], [8.526, 3.831, 18.198], [8.715, 7.739, 19.787], [1.564, 7.914, 21.998], [1.536, 7.477, 19.939], [10.118, 2.428, 17.695], [1.437, 5.009, 19.203], [9.788, 10.004, 16.35], [8.59, 5.212, 19.639], [5.056, 2.486, 19.863], [5.156, 2.595, 15.066], [3.434, 1.134, 19.326], [3.142, 6.18, 19.41], [1.633, 2.785, 15.79], [10.314, 0.001, 23.1], [8.563, 4.099, 23.526], [5.062, 4.098, 23.534], [5.377, 0.03, 18.949], [8.566, 1.293, 23.475], [1.566, 9.353, 23.524], [4.945, 7.637, 19.831], [3.083, 7.477, 17.841], [6.824, 5.059, 17.778], [10.313, 9.029, 21.711], [8.563, 9.351, 23.526], [5.063, 6.542, 23.477], [3.315, 5.248, 23.102], [10.311, 1.252, 21.516], [3.316, 10.498, 23.103], [1.561, 6.543, 23.469], [8.601, 2.498, 19.871], [1.56, 1.294, 23.473], [10.265, 1.187, 19.315], [10.372, 6.37, 19.345], [1.584, 5.474, 15.859], [6.814, 10.499, 23.103], [3.316, 3.779, 21.712], [8.562, 2.663, 22.0], [1.921, 0.274, 16.321], [6.81, 3.78, 21.713], [3.316, 1.252, 21.52], [5.064, 9.35, 23.53], [1.369, 4.127, 17.205], [6.808, 6.502, 21.521], [8.339, 0.07, 18.946], [6.811, 9.03, 21.71], [1.612, 1.984, 19.748], [10.314, 6.501, 21.516], [8.562, 7.914, 22.0], [6.812, 5.248, 23.104], [1.531, 9.106, 17.223], [5.041, 5.165, 19.604], [8.781, 8.856, 17.965], [4.886, 8.272, 16.191], [4.811, 8.749, 18.116], [1.567, 4.101, 23.526], [3.315, 6.502, 21.519], [5.067, 1.293, 23.479], [6.858, 2.554, 17.885], [8.565, 6.54, 23.47], [5.131, 3.81, 18.132], [6.811, 6.405, 19.383], [10.315, 3.777, 21.711], [5.064, 7.912, 22.002], [1.566, 2.663, 21.999], [10.315, 5.249, 23.099], [6.835, 8.035, 18.151], [6.837, 1.266, 19.415], [10.369, 7.575, 17.629], [5.063, 2.662, 22.003], [6.812, 1.254, 21.519], [3.757, 2.228, 17.686], [1.63, 9.615, 13.045], [3.044, 9.869, 18.509], [5.905, 0.767, 14.246], [8.144, 8.198, 15.867], [9.52, 9.121, 13.791], [0.005, 6.65, 15.735], [3.308, 6.568, 15.992], [9.954, 5.032, 17.365], [0.294, 1.276, 15.735], [3.281, 1.741, 15.731], [1.715, 7.924, 15.499], [5.041, 5.807, 15.131], [8.844, 4.226, 12.776], [1.458, 7.089, 13.003], [6.297, 7.484, 14.938], [5.8, 4.346, 14.013], [3.829, 0.29, 14.346], [0.257, 9.905, 18.695]]}, "structure_after_r2SCAN": {"cell_angstrom": [10.5, 10.5, 29.0], "elements": "O Si O Si O O O Si O O Si Si O O Si Si O Si O Si O O O O O O Si O O Si Si O Si O O O O O O O O O Si O Si Si Si Si O O O O O O O O Si Si O O O O Si Si O O Si O O O O Si O O Hf O Hf O O O O O O O Hf Hf O Hf O O O O O O O O O O O Hf O Hf O O O Hf Hf O Hf O Hf O O O O Hf O O O O O Hf Hf Hf O Hf O Hf O O O O O Hf Hf O Hf Hf Hf O Hf O Hf O O O O Sc O O Mg Sc O Mg Sc O O O Sc Sc Sc O O", "tags": "1001101011100111000101100011100111001000000110010111100010001011001111101211211111111112221221112222222121112221222121212221111122212112222111221111111111111111111", "positions_angstrom": [[6.51, 1.796, 12.681], [8.084, 5.656, 6.894], [2.458, 1.23, 8.09], [8.713, 9.185, 14.826], [4.021, 6.174, 10.302], [4.621, 7.228, 5.799], [2.5, 3.025, 10.162], [8.967, 0.831, 7.478], [4.86, 7.016, 12.66], [6.044, 8.149, 10.722], [1.79, 2.076, 11.27], [7.81, 8.662, 7.096], [7.625, 8.585, 8.729], [8.549, 6.245, 11.19], [4.004, 5.779, 11.907], [6.695, 9.3, 9.835], [8.011, 5.58, 8.522], [2.859, 3.557, 6.061], [8.404, 7.239, 6.567], [8.625, 5.598, 12.705], [5.014, 1.647, 7.537], [9.932, 6.114, 13.52], [0.566, 2.897, 11.901], [6.356, 9.006, 6.464], [0.539, 3.223, 8.259], [4.599, 8.04, 8.262], [7.153, 1.446, 11.232], [9.56, 4.175, 10.14], [4.782, 4.4, 12.192], [5.016, 5.669, 6.213], [3.93, 6.607, 8.689], [3.964, 9.407, 11.683], [1.232, 7.384, 9.552], [2.724, 5.842, 12.95], [9.648, 1.973, 6.53], [4.716, 5.544, 7.791], [1.294, 0.838, 10.394], [10.43, 6.488, 9.246], [6.643, 5.344, 6.129], [5.637, 10.237, 9.052], [2.336, 6.854, 8.446], [2.965, 3.714, 7.673], [6.07, 1.26, 8.684], [8.684, 1.925, 11.086], [5.259, 8.48, 12.081], [10.417, 3.417, 6.74], [4.815, 8.59, 6.733], [-0.056, 9.998, 12.778], [9.85, 0.458, 8.773], [9.958, 9.846, 11.249], [7.291, 10.346, 10.939], [2.788, 1.372, 12.337], [1.508, 7.219, 11.108], [3.967, 4.629, 5.466], [7.546, 1.38, 8.037], [0.984, 8.976, 9.338], [3.041, -0.211, 12.689], [3.644, 0.997, 6.948], [3.87, 9.921, 6.518], [9.304, 4.615, 6.509], [7.246, 5.681, 13.543], [1.226, 3.705, 5.758], [9.116, 5.68, 9.744], [9.553, 3.222, 11.434], [8.76, 9.914, 6.691], [3.258, 1.998, 5.701], [0.231, 10.255, 9.891], [6.137, 9.04, 13.313], [6.172, 2.081, 10.081], [7.77, -0.01, 14.849], [10.272, 0.788, 13.634], [2.073, 2.758, 8.625], [3.338, 4.168, 16.983], [3.265, 8.224, 21.168], [8.491, 3.101, 17.673], [8.628, 6.972, 19.268], [1.513, 7.11, 21.453], [1.491, 6.727, 19.378], [10.123, 1.746, 17.211], [1.39, 4.274, 18.708], [9.784, 9.401, 16.046], [8.522, 4.442, 19.134], [5.025, 1.708, 19.348], [5.161, 2.33, 15.17], [3.389, 0.416, 18.857], [3.134, 5.422, 18.811], [1.573, 2.184, 15.287], [10.264, -0.803, 22.556], [8.512, 3.295, 22.982], [5.011, 3.294, 22.989], [5.33, -0.677, 18.329], [8.515, 0.489, 22.931], [1.516, 8.549, 22.98], [4.881, 6.85, 19.308], [3.04, 6.752, 17.259], [6.89, 4.322, 17.128], [10.263, 8.224, 21.167], [8.512, 8.546, 22.982], [5.013, 5.737, 22.932], [3.265, 4.444, 22.558], [10.26, 0.447, 20.971], [3.265, 9.694, 22.559], [1.51, 5.738, 22.925], [8.541, 1.75, 19.339], [1.509, 0.49, 22.928], [10.209, 0.457, 18.832], [10.317, 5.633, 18.834], [1.462, 4.855, 15.38], [6.764, 9.695, 22.558], [3.266, 2.975, 21.167], [8.512, 1.859, 21.456], [1.857, -0.328, 16.011], [6.759, 2.976, 21.168], [3.265, 0.448, 20.976], [5.014, 8.545, 22.985], [1.333, 3.485, 16.723], [6.758, 5.698, 20.976], [8.274, -0.668, 18.49], [6.761, 8.226, 21.166], [1.554, 1.256, 19.259], [10.263, 5.697, 20.972], [8.512, 7.11, 21.456], [6.762, 4.444, 22.56], [1.464, 8.446, 16.877], [5.024, 4.4, 18.848], [8.661, 8.145, 17.523], [4.707, 7.933, 15.666], [4.732, 8.04, 17.62], [1.516, 3.296, 22.982], [3.265, 5.698, 20.974], [5.017, 0.488, 22.934], [6.845, 1.809, 17.327], [8.515, 5.736, 22.926], [5.116, 3.079, 17.23], [6.732, 5.595, 18.807], [10.264, 2.973, 21.167], [5.013, 7.108, 21.457], [1.515, 1.859, 21.454], [10.264, 4.444, 22.555], [6.734, 7.228, 17.584], [6.754, 0.566, 18.872], [10.275, 6.911, 17.156], [5.012, 1.857, 21.459], [6.762, 0.45, 20.974], [3.626, 1.577, 17.274], [1.587, 9.503, 12.841], [2.984, 9.11, 18.147], [6.05, 0.533, 14.142], [7.937, 7.871, 15.419], [9.593, 8.783, 13.495], [-0.125, 5.917, 15.439], [3.135, 5.935, 15.286], [9.905, 4.375, 16.895], [0.206, 0.733, 15.518], [3.15, 1.126, 15.404], [1.544, 7.416, 15.058], [5.048, 5.32, 14.91], [8.763, 3.969, 12.626], [1.175, 7.147, 13.008], [6.101, 7.131, 14.526], [5.837, 3.95, 13.728], [3.967, -0.062, 14.008], [0.212, 9.157, 18.351]]}, "run_times": ["melt and quench of 2 cells with the learned potential PET-MAD, 64 runs (163 atoms): 2,967 to 6,470 s each on 4 vCPUs (AMD EPYC, Intel Xeon).", "r²SCAN relaxation, 128 runs (163 atoms): 99 to 826 s each on 16 vCPUs (AMD EPYC, Intel Xeon).", "HSE06 single point, 4 runs (163 atoms): 669 to 952 s each on 16 vCPUs (Intel Xeon)."]}